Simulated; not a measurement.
{"formula": "YScCS", "space_group": "P6_3mc", "property": "refractive index and optical absorption", "method": {"name": "r²SCAN by independent particles, moved to HSE06's gap, without excitons, local fields, phonons or spin–orbit coupling", "program": "dft", "known_error": "In our tests on 54 crystals with direct gaps over 1.2 eV, it missed the refractive index measured below the gap by 3% on average, while Abbe numbers were about a quarter too high, and absorption near the edge was often only half the measured."}, "caution": "The crystal's structure or ground state is in some doubt; see the notes after the results.", "structure": {"cell": {"a": 3.584, "c": 12.419}, "sites": [["Y", "2b", "1/3", "2/3", 0], ["Sc", "2b", "1/3", "2/3", 0.2936], ["C", "2a", 0, 0, 0.3915], ["S", "2b", "1/3", "2/3", 0.6555]], "relaxed_in": "r²SCAN", "starting_structure": "a calculated one from the Open Quantum Materials Database"}, "values": {"refractive_index_at_long_wavelengths": 3.31, "electronic_permittivity": 10.9, "refractive_index_at_589_nm": 3.44, "refractive_index_at_589_nm_by_polarisation": {"across c": 3.36, "along c": 3.68}, "birefringence_at_long_wavelengths": 0.297, "birefringence_at_589_nm": 0.315, "abbe_number": null, "onset_of_direct_absorption_at_1_per_μm_eV": 1.18, "onset_above_band_gap_eV": 0.6, "onset_of_direct_absorption_at_10_per_μm_eV": 1.37, "direct_absorption_at_589_nm_per_μm": 19, "efficiency_of_an_ideal_solar_cell_0.5_μm_thick_by_direct_absorption_percent": 11.6}, "ground_state": {"method": "r²SCAN", "program": "dft", "energy_above_hull_meV_per_atom": 52, "magnetic_order": "none"}, "notes_on_the_results": {"notes": ["Every transition is moved up by 0.46 eV, which makes the least direct gap 1.18 eV, as in HSE06. The band gap in HSE06 is 0.59 eV, and without phonons nothing is absorbed between the two.", "The transition across r²SCAN's least direct gap, at M, is allowed: its Kane energy 2|p|²/m is 1.46 eV, as a mean over polarisations (2.2 across c and 0.00 along c).", "Some polarisation reaches 1 per μm at 1.18 eV, and at 1.66 eV all of them do, a spread of 0.47 eV. By axis, it is first reached at 1.18 eV across c and 1.66 eV along c.", "Up to 8 eV, the mean ε₂, smoothed by 0.1 eV, has peaks of 11 at 3.0 eV, 8.4 at 5.5 eV and 8.1 at 6.6 eV.", "Light of 589 nm lies above the direct gap, so the index there is the real part of a complex one, which we haven't tested and which can change fast with the wavelength. The mean index doesn't rise from 656 nm to 486, where it is 3.47 and 3.38, so it has no Abbe number.", "Sunlight (AM1.5G) offers 62.8 mA/cm² above the band gap of 0.59 eV, of which a film 500 nm thick on a mirror, with no reflection at its front, absorbs 40.7 by direct transitions. With only the radiative loss of a perfect absorber with that gap, a film's efficiency would be 11.6%. With so indirect a gap a real film also absorbs with a phonon's help, as silicon does, and could be far more efficient.", "The onsets share the error of HSE06's gap. In our tests on 27 semiconductors to which it gave under 1 eV, HSE06 missed the measured gap by 0.2 eV on average.", "The remaining notes are on the crystal's structure and ground state.", "In r²SCAN, a gap as narrow as this crystal's is often half the real one, or less."]}, "run_times": {"this_property": ["HSE06 single point with band energies (8 atoms, 192 k-points, bands at 3 k-points): 16 s on 16 vCPUs (AMD EPYC).", "r²SCAN single point with independent-particle optics (8 atoms, 300 k-points, 81 bands, k·p interpolation between the k-points): 28 s on 4 vCPUs (AMD EPYC).", "r²SCAN single point with independent-particle optics (8 atoms, 300 k-points, 1 k-point for the optics, 32 empty bands): 10 s on 4 vCPUs (AMD EPYC).", "Together these used 6.8 vCPU-minutes."]}}